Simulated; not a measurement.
{"formula": "In4Se", "space_group": "I4/m", "property": "surface energy and work function", "of": {"face": "(1 0 0)", "termination": "In, with In at 1.06 Å and Se at 1.79 Å beneath it as cut"}, "method": {"name": "r²SCAN+rVV10 on a slab", "program": "dft"}, "notes": ["The cut breaks 25.8 In–In (3.29 to 3.43 Å) and 12.9 In–Se (3.07 Å) bonds per nm², for the two new faces together.", "The slab is bare and stoichiometric. A learned potential (PET-OMat) chose its cut and starting positions, from which r²SCAN+rVV10 relaxed it."], "caution": "Some of these results are doubtful; see the notes after them.", "structure": {"cell": {"a": 8.208, "c": 3.774}, "sites": [["In", "8h", 0.2182, 0.4114, 0], ["Se", "2a", 0, 0, 0]], "relaxed_in": "r²SCAN+rVV10", "starting_structure": "a calculated one from the Alexandria database", "slab": {"atoms": 20, "thickness_A": 16.4, "surface_cell": {"a": 3.77, "b": 8.21, "gamma": 90.0}}}, "values": {"surface_energy_J_per_m2": null, "work_function_eV": null}, "ground_state": {"method": "r²SCAN+rVV10", "program": "dft", "energy_above_hull_meV_per_atom": 115, "magnetic_order": "none"}, "notes_on_the_results": {"notes": ["More than 3.5 Å below the face, neighbouring atoms move 1.8 Å against each other as the slab relaxes, so it may no longer be a piece of this crystal. So its figures are unreliable, and none is given as a value."], "on_the_method": {"known_error": "None applies, since it gives no value."}}, "run_times": {"this_property": ["The learned potential PET-OMat, first guess at the structure, which DFT may not use (5 atoms): 13 s on 4 vCPUs (AMD EPYC).", "The learned potential PET-OMat, screening and relaxations of candidate slabs, 3 runs (at most 112 atoms): from 37 s (1 face) to 2.4 min (14 faces) on 16 vCPUs (AMD EPYC), summing to 3.9 min.", "r²SCAN+rVV10 relaxation in a fixed cell, 2 runs (cell with vacuum): 44 s (20 atoms, 50 k-points, 11 steps) and 5.5 min (30 atoms, 30 k-points, 36 steps) on 16 vCPUs (AMD EPYC).", "r²SCAN+rVV10 relaxation in a fixed cell (15 atoms, 60 k-points, cell with vacuum, 14 steps): 3.1 min on 4 vCPUs (AMD EPYC 9R45).", "r²SCAN+rVV10 single point, 3 runs (cell with vacuum): from 23 s (15 atoms, 135 k-points) to 2.1 min (30 atoms, 75 k-points) on 16 vCPUs, summing to 2.9 min.", "r²SCAN+rVV10 single point, 3 runs (5 atoms): from 38 s (1,680 k-points) to 55 s (1,620 k-points) on 4 vCPUs, summing to 2.3 min.", "r²SCAN+rVV10 relaxation in a fixed cell (40 atoms, 25 k-points, cell with vacuum, 7 steps): 1.7 min on 16 vCPUs (Intel Xeon).", "r²SCAN+rVV10 single point, 2 runs: 55 s (10 atoms, 896 k-points) and 2.4 min (40 atoms, 56 k-points, cell with vacuum) on 16 vCPUs (Intel Xeon).", "Together these used 5.2 vCPU-hours.", "These runs were for 4 cuts of its faces together."]}}